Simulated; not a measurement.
{"formula": "Ir2AuGa2", "space_group": "P4/mbm", "property": "Mössbauer parameters", "of": {"nucleus": "193Ir"}, "method": {"name": "r²SCAN", "program": "dft", "known_error": "These runs use's own PAW data, which differ from the ground state's."}, "notes": ["Spin–orbit coupling is left out, which can move the gradients at and beside Ir and Au. In our tests it moved some heavy elements' by next to nothing, and Bi's in Bi₂Se₃ by over half."], "structure": {"cell": {"a": 7.229, "c": 2.92}, "sites": [["Ir", "4g", 0.1431, 0.6431, 0], ["Au", "2a", 0, 0, 0], ["Ga", "4h", 0.3453, 0.8453, 0.5]], "relaxed_in": "r²SCAN", "starting_structure": "a calculated one from the Alexandria database"}, "values": {"sites": {"Ir": {"isomer_shift_mm_per_s": -0.74, "quadrupole_splitting_mm_per_s": -1.83, "Vzz_1e21_V_per_m2": -10.8, "asymmetry": 0.79, "Vzz_axis": "along c"}}}, "ground_state": {"method": "r²SCAN", "program": "dft", "energy_above_hull_meV_per_atom": 81, "magnetic_order": "none"}, "notes_on_the_results": {"notes": ["The parameters are for atoms at rest. Velocities are for the γ ray of 73 keV. The splitting has the sign of eQVzz, for the ground level's tabulated quadrupole moment Q of +751 mb (Stone, IAEA, INDC(NDS)-0833, 2021).", "By Löwdin's projections in the DFT code, Ir's d orbitals hold 8.16 electrons, and dxy + dx²−y² − (dxz + dyz)/2 − dz² is +0.13, with z along the axis of Vzz. These counts move charge from anions to cations, so they compare only between sites with like neighbours, and to about 0.03 electron. A positive imbalance makes Vzz more positive, but uneven p orbitals, which aren't counted, often outweigh it.", "The isomer shift is against Ir metal, from the density at the nucleus by a straight line that is fitted to the measured shifts of 7 sites. So few sites make the known error itself unsure, and five of them are complex ions, which we calculated in salts of our own choice."]}, "run_times": {"this_property": ["r²SCAN single point with electric field gradients (10 atoms, 2,432 k-points): 78 s on 4 vCPUs (Intel Xeon).", "r²SCAN single point with electric field gradients on a coarser k-mesh as a check (10 atoms, 1,274 k-points): 28 s on 4 vCPUs (Intel Xeon).", "r²SCAN single point (10 atoms, 550 k-points): 24 s on 4 vCPUs (AMD EPYC).", "Together these used 8.7 vCPU-minutes."]}}